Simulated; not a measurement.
{"formula": "MnPt3O6", "space_group": "Cmmm", "property": "magnetic ordering temperature, exchange couplings and magnons", "method": {"name": "r²SCAN+U (U = 1.7 eV on Mn) fit to collinear orders' energies, with a classical Monte Carlo", "program": "The DFT code and UppASD 6.0.2", "known_error": "On oxides and fluorides with a U it was mostly too low, and came within a quarter of the measured ordering temperature for 7 of 9 in our first test but only 1 of 11 in a second, where it gave 0.1 to 2 times the measured one, and it was far too high for a ferromagnetic iodide."}, "notes": ["The couplings are from the energies of collinear orders, with the relaxed crystal held. 16 runs were made, in cells of up to 40 atoms. The k-meshes have 45 to 105 points.", "The magnons are from linear spin-wave theory without anisotropy.", "The Curie–Weiss temperature is much rougher than an ordering temperature, and can have the wrong sign where couplings compete.", "A coupling's neighbours are the number of such pairs that an atom of its first site has, on average.", "With the same couplings, quantum spins S would have mean-field and Curie–Weiss temperatures (S + 1)/S times as large as these classical ones.", "With a U the couplings and magnons may still be too strong. Classical spins order too low, which can hide that in the temperature.", "The values leave out spin–orbit coupling.", "The remaining notes are on the crystal's structure and ground state.", "In our tests on oxides of divalent Mn or Ni, the gap in r²SCAN with a U was mostly too narrow, by up to 1.8 eV.", "r²SCAN+U can choose the wrong magnetic order, or give one to a crystal that really has none."], "caution": "Some of these results are doubtful; see the notes after them.", "values": {"neel_temperature_K": 26, "mean_field_temperature_K": 47, "curie_weiss_temperature_K": -55, "model_keeps_the_order": true, "magnon_bandwidth_meV": 4.9, "fastest_magnon_speed_km_per_s": 2.0, "slowest_magnon_speed_km_per_s": 1.3, "mean_spins_with_what_they_induce_μB": {"Mn": 5.0}, "chief_couplings": [{"pair": "Mn–Mn", "distance_Å": 3.18, "neighbours": 2, "spins": "opposed", "J_meV": -4.69}, {"pair": "Mn–Mn", "distance_Å": 6.16, "neighbours": 4, "spins": "opposed", "J_meV": -0.96}, {"pair": "Mn–Mn", "distance_Å": 6.94, "neighbours": 8, "spins": "parallel", "J_meV": -0.14}]}, "structure": {"cell": {"a": 7.153, "b": 10.042, "c": 3.185}, "sites": [["Mn", "2a", 0, 0, 0], ["Pt", "2b", 0.5, 0, 0], ["Pt", "4f", 0.25, 0.25, 0.5], ["O", "4j", 0, 0.1534, 0.5], ["O", "8p", 0.2102, 0.372, 0]], "relaxed_in": "r²SCAN+U (U = 1.7 eV on Mn)", "starting_structure": "a calculated one from the Materials Project"}, "ground_state": {"method": "r²SCAN+U", "program": "dft", "energy_above_hull_meV_per_atom": 0, "magnetic_order": "antiferromagnetic"}, "notes_on_the_results": {"notes": ["They are fitted to E = −Σ J e·e over pairs of unit vectors, so a positive J favours parallel spins. There are 5 couplings, out to 7.2 Å, which take in those of longer bonds. Of the couplings, 2 are too small to tell from none, and taken as none. The fit misses the energies by 0.33 meV per spin, where those energies span 13 meV per spin. So large a misfit could hide weak couplings that matter, so the results are rough.", "All of one atom's couplings add up to: Mn +12.1 meV. In such a sum each counts as positive where it favours this order. In the model, parallel spins lie 13 meV per spin above this order, with the structure held.", "In the model this order is stable against every small turn, so no spiral, canting or other order lies lower."]}, "run_times": {"this_property": ["r²SCAN+U single point, 4 runs (20 atoms, spin-polarised): from 19 s (75 k-points) to 28 s (84 k-points) on 4 vCPUs (AMD EPYC), summing to 92 s.", "r²SCAN+U single point, 12 runs (spin-polarised): from 9 s (20 atoms, 105 k-points) to 25 s (40 atoms, 48 k-points) on 16 vCPUs (AMD EPYC), summing to 3.1 min.", "UppASD, classical Heisenberg Monte Carlo temperature scan with the model's ground state and spin waves (2 spins and 14 couplings per cell, supercells of some thousands of spins): 23 s on 16 vCPUs (AMD EPYC).", "Together these used 63 vCPU-minutes."]}}